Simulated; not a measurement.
{"property": "hyperfine couplings of a paramagnetic defect, as ESR and ENDOR would see them", "host": "α-Al₂O₃", "formula": "Al2O3", "defect": "C on a site of O next to an interstitial H", "symbol": "C_O–H_i", "charge": 0, "spin_S": "1/2", "method": "Every coupling is calculated by DFT, and not measured, in the plane-wave PAW program VASP 6.6.1 (a patched build), with the tensors as in Szász, Hornos, Marsman and Gali (Phys. Rev. B 88, 075202). Each is under its method's name: the screened hybrid HSE06; DD-PBE0, an unscreened hybrid with a share of 1/ε∞ = 0.322 of exact exchange (with ε∞ from r²SCAN in our DFT code); the meta-GGA r²SCAN; or the GGA PBEsol. With less exact exchange a trapped carrier tends to spread further. The cell has 190 sites, on r²SCAN's lattice from our DFT code, with the Γ point alone, a cutoff of 400 eV and the PAW files Al_GW, C, H and O. The starting structure and the spin came from an earlier search over sites, shapes and spins, in r²SCAN and HSE06 in our DFT code. HSE06 relaxed it at that spin, aiming at forces under 0.05 eV/Å. Each method was then made self-consistent at that one structure and spin, from HSE06's orbitals. The contact term includes VASP's perturbative term for the core's polarisation at C and O, which VASP finds with a GGA's potential in every method. It leaves out the frozen core's polarisation at Al. The calculation is scalar-relativistic, with no spin–orbit coupling, and so has no g shift and no orbital term. It has no vibrations either. Nuclear spins, moments and abundances are from EasySpin's table, after Stone (IAEA INDC(NDS)-0658 and 0650).", "lab_check": "For nuclei other than transition-metal guests' own, the method passed its check against 73 measured couplings of 45 centres: HSE06's median error in a coupling's size was 7%, with 65 within 30%. DD-PBE0's was 7%, r²SCAN's 10% and PBEsol's 19%. HSE06's median error in 16 measured quadrupole couplings' sizes was 8%, and 58 of 71 centres had the point group of their source's model. Signs weren't checked, and many of the measured values were read from abstracts or from others' tables. Another 8 measured centres have no finished calculation.", "known_error": "In tests in HSE06 on a few centres, the largest coupling of the atom with the most spin changed by up to 7% in a cell twice as large (5 centres, in SiC, AlN, Si₃N₄ and HfO₂), by up to 3% with a higher cutoff and finer grids (9 centres), and by under 1% when relaxed further (10). In the first two of those tests, weaker couplings changed by up to 11% and 6%. All of those were at the Γ point. For five more centres in smaller cells of InGaZnO₄, In₂O₃ and ZnO, three of them at a mean-value point, the higher cutoff and finer grids changed none by over 4%. In narrower gaps the spin reaches further, and the errors are larger: for Se⁺ in Si, in PBEsol, 512 sites on a mesh changed the nearest Si's coupling by about 20%, and a weaker one by over a factor of two. Each PAW file was tested on a few small radicals or free ions, against all-electron X2C in PySCF in the same functional, with the coupling's operator by our own code. Each isotope below has VASP's error in a for the worst test with s-like spin, and for the worst with pure p or d spin, whose a comes from polarisation alone, where there was such a test. Those errors are percentages of the all-electron HSE06 value, and a positive one lies on the side away from zero. With p or d spin, much of r²SCAN's and PBEsol's difference from HSE06 in a is this error in the core's treatment, so b and the atoms' spins compare the functionals more fairly. The field gradients weren't tested in that way. Quadrupole couplings of B, Zn, Ga, Ge and In may be somewhat off. Searching 61 defects again, with three times the random moves, found a lower state at 7 of their 183 stable charges (4%).", "definitions": "Couplings are for H = S·A·I, with the state's whole spin S, and include the sign of the isotope's magnetic moment. The isotropic part a is the contact term. The axial part b is half of the dipolar principal value of largest size, so an axial tensor has a + 2b along its axis and a − b across it. At g = 2, 28.0 MHz splits a line by 1 mT. Vzz is the electric field gradient's principal value of largest size, and η is |Vxx − Vyy|/|Vzz|. In the methods other than HSE06, b and Vzz are from the principal values whose axes lie nearest to HSE06's. An atom's spin is the net spin, in electrons, of all the space that is nearer to it than to any other atom, so a vacancy's is shared among its neighbours. The parts by angular momentum are those within its PAW sphere, which misses much of a diffuse orbital and can take in some of a neighbour's. Places are in Å from the defect's middle. They and the axes are in the Cartesian frame of the primitive cell below. A small v is a vacancy.", "notes": ["The quadrupole coupling of Al may be somewhat too small, through its PAW file."], "structure_in_HSE06": {"in_words": "One H lies between the sites, with 1 C at 1.09 Å, 2 Al at 1.86 to 2.11 Å and 2 O at 1.99 to 2.07 Å. One C lies on a 4-fold site of O, with 1 H at 1.09 Å and 4 Al at 1.96 to 2.08 Å. Those two atoms are 1.09 Å apart.", "atoms_as_element_x_y_z_spin": ["H 0.07 0.44 -0.31 0.06", "C -0.07 -0.44 0.31 0.66", "Al 0.76 1.04 1.31 0.01", "Al -1.81 -0.47 -0.61 0.03", "O -1.02 0.86 -1.92 0.00", "Al 0.70 -1.74 1.66 0.00", "O -0.24 2.37 0.36 0.00", "Al 0.62 -1.87 -1.04 0.05", "O 1.56 -0.43 -1.84 0.04", "O 2.36 1.09 0.36 0.00", "Al 0.66 0.95 -2.71 0.00", "O 2.13 -1.80 0.32 0.04"]}, "spin_on_all_atoms_by_element": {"HSE06": {"Al": 0.1, "C": 0.66, "H": 0.07, "O": 0.18}, "DD-PBE0": {"Al": 0.1, "C": 0.66, "H": 0.07, "O": 0.17}, "r²SCAN": {"Al": 0.09, "C": 0.66, "H": 0.06, "O": 0.2}, "PBEsol": {"Al": 0.1, "C": 0.61, "H": 0.06, "O": 0.23}}, "isotopes": {"¹³C": {"I": "1/2", "γ/2π_MHz/T": 10.708, "natural_abundance_percent": 1.07, "tests_on_radicals": {"with s-like spin": {"all_electron_a_in_HSE06_MHz": 288, "VASP's_error_percent": {"HSE06": 1, "r²SCAN": 9, "PBEsol": 5}}, "with pure p spin": {"all_electron_a_in_HSE06_MHz": 83.2, "VASP's_error_percent": {"HSE06": 5, "r²SCAN": 40, "PBEsol": 19}}, "VASP's_error_in_b_in_HSE06_percent": 3}}, "¹H": {"I": "1/2", "γ/2π_MHz/T": 42.577, "natural_abundance_percent": 99.9885, "tests_on_radicals": {"with s-like spin": {"all_electron_a_in_HSE06_MHz": 1440, "VASP's_error_percent": {"HSE06": 0, "r²SCAN": 1, "PBEsol": 0}}}}, "²⁷Al": {"I": "5/2", "γ/2π_MHz/T": 11.103, "Q_barn": 0.1466, "natural_abundance_percent": 100.0, "tests_on_radicals": {"with s-like spin": {"all_electron_a_in_HSE06_MHz": 640, "VASP's_error_percent": {"HSE06": -1, "r²SCAN": -5, "PBEsol": 0}}, "with pure p spin": {"all_electron_a_in_HSE06_MHz": -118, "VASP's_error_percent": {"HSE06": 4, "r²SCAN": 11, "PBEsol": -4}}, "VASP's_error_in_b_in_HSE06_percent": 0}}, "¹⁷O": {"I": "5/2", "γ/2π_MHz/T": -5.774, "Q_barn": -0.0256, "natural_abundance_percent": 0.038, "tests_on_radicals": {"with s-like spin": {"all_electron_a_in_HSE06_MHz": -275, "VASP's_error_percent": {"HSE06": 3, "r²SCAN": 15, "PBEsol": 6}}, "with pure p spin": {"all_electron_a_in_HSE06_MHz": -58.8, "VASP's_error_percent": {"HSE06": 5, "r²SCAN": 69, "PBEsol": 19}}, "VASP's_error_in_b_in_HSE06_percent": 2}}}, "about_the_shells": "No symmetry was imposed on the runs. The approximate point group has those of the crystal's operations that keep the nearby atoms within 0.07 Å (0.2 Å in a flexible network, if its bonds match), and the main spins and their couplings within 15%, in HSE06 or on a mesh if one was run. Spins and tensors are averaged over it, since the supercell and its k-point often have less symmetry than the defect. Where they split like nuclei by more than that, the group found is too low. A shell is the nuclei of one element that lie about as far from the defect's middle and whose principal values match within about 5% of the largest, by symmetry or by chance. Its values are their mean, and its place, neighbours and axis are those of one of them. Only the defect's own atoms, those with the most spin and the most strongly coupled are given, and none that lies nearly as close to the defect's image in the next cell. The values are for one frozen structure, whose spin can be gathered on fewer atoms than ESR finds. A real centre that hops or tunnels between like distortions shows their average, and one on another of the host's sites may differ.", "approximate_point_group": "C1", "shells": [{"nucleus": "¹³C", "count": 1, "role": "the defect's own and the one with the most spin in HSE06", "place_Å": "-0.07 -0.44 0.31", "neighbours": "1 H at 1.09 Å and 4 Al at 1.96 to 2.08 Å", "spin_on_each_atom": {"HSE06": 0.656, "DD-PBE0": 0.664, "r²SCAN": 0.656, "PBEsol": 0.611}, "spin_in_its_sphere_in_HSE06": {"s": 0.02, "p": 0.373}, "isotropic_a_MHz": {"HSE06": 49.5, "DD-PBE0": 51.3, "r²SCAN": 98.4, "PBEsol": 44.1}, "core's_part_of_a_in_HSE06_MHz": -74.7, "axial_b_MHz": {"HSE06": 67.4, "DD-PBE0": 67.9, "r²SCAN": 68.7, "PBEsol": 62.6}, "principal_values_in_HSE06_MHz": [184, -18.6, -17.2], "axis_of_b_in_HSE06": "0.78 -0.35 -0.52"}, {"nucleus": "¹H", "count": 1, "role": "the defect's own", "place_Å": "0.07 0.44 -0.31", "from_the_nearest_atom_with_the_most_spin_Å": 1.09, "neighbours": "1 C at 1.09 Å and 1 Al at 1.86 Å", "spin_on_each_atom": {"HSE06": 0.065, "DD-PBE0": 0.066, "r²SCAN": 0.061, "PBEsol": 0.061}, "spin_in_its_sphere_in_HSE06": {"s": -0.005, "p": 0.006}, "isotropic_a_MHz": {"HSE06": -23.1, "DD-PBE0": -24.0, "r²SCAN": -26.2, "PBEsol": -18.6}, "axial_b_MHz": {"HSE06": -17.6, "DD-PBE0": -17.9, "r²SCAN": -18.1, "PBEsol": -16.4}, "principal_values_in_HSE06_MHz": [-58.4, -21.4, 10.5]}, {"nucleus": "²⁷Al", "count": 1, "place_Å": "0.62 -1.87 -1.04", "from_the_nearest_atom_with_the_most_spin_Å": 2.08, "neighbours": "5 O at 1.83 to 2.04 Å and 1 C at 2.08 Å", "spin_on_each_atom": {"HSE06": 0.054, "DD-PBE0": 0.054, "r²SCAN": 0.052, "PBEsol": 0.051}, "spin_in_its_sphere_in_HSE06": {"s": 0.009, "p": 0.02, "d": 0.012}, "isotropic_a_MHz": {"HSE06": 73.2, "DD-PBE0": 74.4, "r²SCAN": 70.2, "PBEsol": 72.7}, "axial_b_MHz": {"HSE06": 10.4, "DD-PBE0": 10.5, "r²SCAN": 10.1, "PBEsol": 9.6}, "principal_values_in_HSE06_MHz": [94.0, 62.9, 62.8], "axis_of_b_in_HSE06": "-0.27 0.72 0.64", "quadrupole_coupling_eQVzz/h_MHz": {"HSE06": -4.65, "DD-PBE0": -4.64, "r²SCAN": -4.55, "PBEsol": -4.84}, "η_in_HSE06": 0.57}, {"nucleus": "²⁷Al", "count": 1, "place_Å": "-1.81 -0.47 -0.61", "from_the_nearest_atom_with_the_most_spin_Å": 1.97, "neighbours": "5 O at 1.84 to 2.03 Å, 1 C at 1.97 Å and 1 H at 2.11 Å", "spin_on_each_atom": {"HSE06": 0.034, "DD-PBE0": 0.034, "r²SCAN": 0.031, "PBEsol": 0.032}, "spin_in_its_sphere_in_HSE06": {"s": 0.005, "p": 0.012, "d": 0.008}, "isotropic_a_MHz": {"HSE06": 44.4, "DD-PBE0": 45.9, "r²SCAN": 38.7, "PBEsol": 40.5}, "axial_b_MHz": {"HSE06": 7.31, "DD-PBE0": 7.45, "r²SCAN": 6.89, "PBEsol": 6.62}, "principal_values_in_HSE06_MHz": [59.0, 37.4, 36.7], "axis_of_b_in_HSE06": "0.76 0.10 0.64", "quadrupole_coupling_eQVzz/h_MHz": {"HSE06": -8.66, "DD-PBE0": -8.68, "r²SCAN": -8.59, "PBEsol": -8.72}, "η_in_HSE06": 0.23}, {"nucleus": "¹⁷O", "count": 1, "place_Å": "2.13 -1.80 0.32", "from_the_nearest_atom_with_the_most_spin_Å": 2.59, "neighbours": "4 Al at 1.84 to 2.04 Å", "spin_on_each_atom": {"HSE06": 0.041, "DD-PBE0": 0.04, "r²SCAN": 0.043, "PBEsol": 0.047}, "spin_in_its_sphere_in_HSE06": {"s": 0.003, "p": 0.032}, "isotropic_a_MHz": {"HSE06": -24.1, "DD-PBE0": -24.9, "r²SCAN": -25.8, "PBEsol": -20.5}, "core's_part_of_a_in_HSE06_MHz": 5.19, "axial_b_MHz": {"HSE06": -6.97, "DD-PBE0": -6.79, "r²SCAN": -7.38, "PBEsol": -7.64}, "principal_values_in_HSE06_MHz": [-38.0, -17.1, -17.0], "axis_of_b_in_HSE06": "0.88 -0.47 0.06", "quadrupole_coupling_eQVzz/h_MHz": {"HSE06": 2.15, "DD-PBE0": 2.14, "r²SCAN": 2.05, "PBEsol": 2.03}, "η_in_HSE06": 0.46}, {"nucleus": "¹⁷O", "count": 1, "place_Å": "1.56 -0.43 -1.84", "from_the_nearest_atom_with_the_most_spin_Å": 2.7, "neighbours": "4 Al at 1.87 to 1.99 Å", "spin_on_each_atom": {"HSE06": 0.037, "DD-PBE0": 0.035, "r²SCAN": 0.039, "PBEsol": 0.044}, "spin_in_its_sphere_in_HSE06": {"s": 0.003, "p": 0.03}, "isotropic_a_MHz": {"HSE06": -22.7, "DD-PBE0": -23.4, "r²SCAN": -24.6, "PBEsol": -20.0}, "core's_part_of_a_in_HSE06_MHz": 4.8, "axial_b_MHz": {"HSE06": -6.41, "DD-PBE0": -6.23, "r²SCAN": -6.8, "PBEsol": -7.32}, "principal_values_in_HSE06_MHz": [-35.5, -16.3, -16.3], "axis_of_b_in_HSE06": "-0.63 0.01 0.77", "quadrupole_coupling_eQVzz/h_MHz": {"HSE06": 2.29, "DD-PBE0": 2.29, "r²SCAN": 2.18, "PBEsol": 2.13}, "η_in_HSE06": 0.49}, {"nucleus": "¹⁷O", "count": 1, "place_Å": "-2.44 1.06 0.30", "from_the_nearest_atom_with_the_most_spin_Å": 2.81, "neighbours": "4 Al at 1.86 to 1.99 Å", "spin_on_each_atom": {"HSE06": 0.034, "DD-PBE0": 0.032, "r²SCAN": 0.036, "PBEsol": 0.04}, "spin_in_its_sphere_in_HSE06": {"s": 0.002, "p": 0.026}, "isotropic_a_MHz": {"HSE06": -16.6, "DD-PBE0": -17.2, "r²SCAN": -18.2, "PBEsol": -14.1}, "core's_part_of_a_in_HSE06_MHz": 4.31, "axial_b_MHz": {"HSE06": -5.69, "DD-PBE0": -5.53, "r²SCAN": -6.2, "PBEsol": -6.49}, "principal_values_in_HSE06_MHz": [-27.9, -10.9, -10.8], "axis_of_b_in_HSE06": "0.75 -0.65 0.13", "quadrupole_coupling_eQVzz/h_MHz": {"HSE06": 2.39, "DD-PBE0": 2.41, "r²SCAN": 2.26, "PBEsol": 2.16}, "η_in_HSE06": 0.41}, {"nucleus": "¹⁷O", "count": 1, "place_Å": "-0.77 0.98 2.53", "from_the_nearest_atom_with_the_most_spin_Å": 2.72, "neighbours": "4 Al at 1.86 to 1.99 Å", "spin_on_each_atom": {"HSE06": 0.035, "DD-PBE0": 0.033, "r²SCAN": 0.037, "PBEsol": 0.043}, "spin_in_its_sphere_in_HSE06": {"s": 0.002, "p": 0.027}, "isotropic_a_MHz": {"HSE06": -13.2, "DD-PBE0": -13.8, "r²SCAN": -14.8, "PBEsol": -10.7}, "core's_part_of_a_in_HSE06_MHz": 4.58, "axial_b_MHz": {"HSE06": -5.92, "DD-PBE0": -5.71, "r²SCAN": -6.51, "PBEsol": -7.01}, "principal_values_in_HSE06_MHz": [-25.0, -7.29, -7.25], "axis_of_b_in_HSE06": "-0.19 0.57 0.80", "quadrupole_coupling_eQVzz/h_MHz": {"HSE06": 2.5, "DD-PBE0": 2.53, "r²SCAN": 2.36, "PBEsol": 2.21}, "η_in_HSE06": 0.3}], "agreement_between_methods": {"about": "Each is against HSE06. The overlap is 1 − Σ|s − s′|/Σ(|s| + |s′|) over all atoms, and is 1 where their spins are the same. The counts and the mean are over the shells above that have a principal value of 5 MHz or more in HSE06, and the mean is of the changes' sizes, in the principal value whose axis lies nearest to that of HSE06's largest.", "DD-PBE0": {"overlap_of_the_atoms'_spins": 0.99, "shells_with_the_same_sign_of_a": "8 of 8", "same_strongest_shell": true, "mean_change_in_the_largest_principal_value_percent": 2}, "r²SCAN": {"overlap_of_the_atoms'_spins": 0.99, "shells_with_the_same_sign_of_a": "8 of 8", "same_strongest_shell": true, "mean_change_in_the_largest_principal_value_percent": 11}, "PBEsol": {"overlap_of_the_atoms'_spins": 0.95, "shells_with_the_same_sign_of_a": "8 of 8", "same_strongest_shell": true, "mean_change_in_the_largest_principal_value_percent": 5}}, "host_crystal": {"space_group": "R-3c", "primitive_cell_Å": ["-4.7596 0.0000 0.0000", "2.3798 -4.1219 0.0000", "-2.3798 1.3740 4.3321"], "supercell_matrix": [[-2, -3, -1], [0, 2, -1], [3, 0, -1]], "nearest_image_Å": 12.7}, "run_times": ["a rough start in PBEsol or PBEsol+U, an HSE06 relaxation, and the couplings in HSE06 and then in the three other methods, in VASP (191 atoms): 4,838 s on 16 vCPUs (AMD EPYC)."]}